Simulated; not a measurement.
{"formula": "Ba6AgZn2", "space_group": "Immm", "property": "Bader charges", "method": {"name": "r²SCAN, with Bader's analysis of the density", "program": "our DFT code", "known_error": "In our tests on over 100 crystals, our DFT code's and VASP's mean charges of an element differed by 0.01 e in the median, and by about 0.3 e at most, in perchlorates, where our DFT code's match a calculation with all the electrons."}, "notes": ["Sites are numbered by element in the order of the structure's list, and are given only where an element's atoms differ by 0.05 e or more.", "A Bader charge is not an oxidation state: in a salt it's usually smaller, and in an alloy it also counts how the atoms share the space.", "Our own script averages the atoms' charges, and gives any maximum of the density on a bond between two like atoms of a non-metal or metalloid to those atoms.", "The remaining notes are on the crystal's structure and ground state.", "r²SCAN can give a metal moments that are too large, or that the real one lacks, and can choose the wrong order."], "caution": "Some of these results are doubtful; see the notes after them.", "structure": {"cell": {"a": 11.5, "b": 11.688, "c": 11.748}, "sites": [["Ba", "8l", 0, 0.2575, 0.1763], ["Ba", "8m", 0.2607, 0, 0.1688], ["Ba", "8n", 0.3205, 0.333, 0], ["Ag", "2a", 0, 0, 0], ["Ag", "2d", 0.5, 0, 0.5], ["Zn", "4h", 0, 0.3952, 0.5], ["Zn", "4i", 0, 0, 0.331]], "relaxed_in": "r²SCAN", "starting_structure": "a calculated one from the Alexandria database"}, "values": {"mean_charges_e": null}, "ground_state": {"method": "r²SCAN", "program": "our DFT code", "energy_above_hull_meV_per_atom": 50, "magnetic_order": "ferrimagnetic"}, "notes_on_the_results": {"notes": ["A run for this analysis departs from the ground state's: a moment differs by 0.53 μB. So one of the two isn't converged, or they are in different states. For that reason its figures, which follow, don't count as the crystal's values.", "Bader charges, in e, as each element's mean: Ba +0.78, Ag −1.73 and Zn −1.32.", "The density has maxima away from the nuclei, whose 0.32 electrons per formula unit belong to no atom.", "Where an element's atoms differ, their charges by site are: Ag1 −1.69, Ag2 −1.77, Zn1 −1.26 and Zn2 −1.38.", "The atoms' regions have mean volumes, in Å³, of: Ba 41.2, Ag 56.4 and Zn 41.5."]}, "run_times": {"this_property": ["Our DFT code, r²SCAN single point with Bader charges (18 atoms, 108 k-points, spin-polarised): 13 min on 16 vCPUs (Intel Xeon)."]}}